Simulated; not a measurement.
{"formula": "La2CuSbS5", "space_group": "Ima2", "property": "Seebeck coefficient against doping and temperature", "of": {"carriers": "holes"}, "method": {"name": "Boltzmann equation at a constant relaxation time, on r²SCAN's bands with spin–orbit coupling", "program": "The DFT code and BoltzTraP2 26.3.1", "known_error": "In our only tests with gaps over 1 eV in r²SCAN, on three oxides and TiCoSb, whose gaps reach 2.2 eV, it fell short of all 14 measured coefficients, typically by a third."}, "notes": ["BoltzTraP2 interpolated the bands from 252 k-points that symmetry leaves distinct, and misses further points near the edges by about 1 meV.", "Each mass is that of one parabolic band with as many holes and the same conductivity or Seebeck coefficient.", "The values without an axis are for grains of all orientations side by side.", "While one sign of carrier conducts, the coefficient depends on how the relaxation time changes with energy, and not on its length. The second set of values has scattering in proportion to the density of states, which in doped crystals missed measurements by more, nearly always falling short, and sometimes had the wrong sign.", "Doping only moves the Fermi level in the static crystal's bands, which is crude at 10²¹ per cm³. Phonon drag and polarons are left out, and whether the crystal can be so doped or so heated isn't calculated.", "The remaining notes are on the crystal's structure and ground state.", "r²SCAN puts Cu's and Ag's filled d levels too high, so such a compound's gap is typically 0.6 to 1.1 eV too narrow, and can close."], "caution": "Some of these results are doubtful; see the notes after them.", "values": {"net_doping_per_cm3": [1e+18, 1e+19, 1e+20, 1e+21], "seebeck_coefficient_microvolt_per_K": {"300 K": [685, 487, 296, 130], "600 K": [768, 569, 371, 176], "900 K": [796, 599, 400, 201]}, "seebeck_coefficient_with_scattering_by_density_of_states_microvolt_per_K": {"300 K": [557, 360, 173, 46], "600 K": [690, 492, 296, 120], "900 K": [747, 553, 355, 166]}, "seebeck_coefficient_by_axis_microvolt_per_K": {"a": {"300 K": [673, 475, 284, 115], "600 K": [753, 555, 357, 161], "900 K": [783, 586, 388, 188]}, "b": {"300 K": [738, 540, 348, 171], "600 K": [800, 602, 403, 203], "900 K": [815, 618, 419, 217]}, "c": {"300 K": [671, 473, 283, 118], "600 K": [763, 565, 368, 176], "900 K": [801, 604, 405, 209]}}, "conductivity_over_relaxation_time_1e18_per_ohm_m_s": {"300 K": [0.012, 0.12, 1.2, 9.0], "600 K": [0.007, 0.07, 0.69, 6.0], "900 K": [0.005, 0.05, 0.49, 4.4]}, "conductivity_over_relaxation_time_by_axis_1e18_per_ohm_m_s": {"a": {"300 K": [0.023, 0.22, 2.1, 16], "600 K": [0.012, 0.12, 1.2, 9.6], "900 K": [0.0078, 0.078, 0.77, 6.7]}, "b": {"300 K": [0.0069, 0.069, 0.69, 6.8], "600 K": [0.0057, 0.057, 0.57, 5.5], "900 K": [0.0046, 0.046, 0.45, 4.3]}, "c": {"300 K": [0.0068, 0.067, 0.64, 4.6], "600 K": [0.0036, 0.036, 0.36, 3.0], "900 K": [0.0026, 0.026, 0.25, 2.3]}}, "undoped_seebeck_coefficient_microvolt_per_K": {"900 K": -478}, "undoped_seebeck_coefficient_with_scattering_by_density_of_states_microvolt_per_K": {"900 K": -793}, "undoped_seebeck_coefficient_by_axis_microvolt_per_K": {"a": {"900 K": -594}, "b": {"900 K": -382}, "c": {"900 K": 58}}, "undoped_conductivity_over_relaxation_time_1e18_per_ohm_m_s": {"900 K": 0.00028}, "undoped_conductivity_over_relaxation_time_by_axis_1e18_per_ohm_m_s": {"a": {"900 K": 0.00053}, "b": {"900 K": 0.00022}, "c": {"900 K": 7.6e-05}}, "undoped_carriers_of_each_sign_per_cm3": {"900 K": 1.5e+16}, "fermi_level_below_the_valence_band_top_eV": {"300 K": [-0.13, -0.07, -0.01, 0.07], "600 K": [-0.35, -0.23, -0.11, 0.02], "900 K": [-0.58, -0.4, -0.22, -0.03]}, "conductivity_mass_in_electron_masses": {"300 K": [2.3, 2.3, 2.4, 3.1], "600 K": [4.0, 4.0, 4.1, 4.7], "900 K": [5.7, 5.7, 5.7, 6.4]}, "seebeck_mass_in_electron_masses": {"300 K": [4.4, 4.4, 4.6, 5.0], "600 K": [4.2, 4.2, 4.2, 3.9], "900 K": [3.5, 3.5, 3.5, 3.2]}, "highest_power_factor_over_relaxation_time_1e10_W_per_m_K2_s": {"300 K": 16, "600 K": 19, "900 K": 18}, "doping_at_that_power_factor_per_cm3": {"300 K": 6e+20, "600 K": 8e+20, "900 K": 1e+21}, "seebeck_coefficient_at_that_power_factor_microvolt_per_K": {"300 K": 161, "600 K": 192, "900 K": 201}, "gap_of_these_bands_eV": 1.71}, "structure": {"cell": {"a": 13.302, "b": 7.603, "c": 7.71}, "sites": [["La", "4a", 0, 0, 0], ["La", "4b", 0.25, 0.1372, 0.387], ["Cu", "4a", 0, 0, 0.5357], ["Sb", "4b", 0.25, 0.6766, 0.2217], ["S", "4b", 0.25, 0.5111, 0.4994], ["S", "8c", 0.1019, 0.6574, 0.8327], ["S", "8c", 0.1044, 0.1815, 0.6717]], "relaxed_in": "r²SCAN", "starting_structure": "a calculated one from the Materials Project"}, "ground_state": {"method": "r²SCAN", "program": "dft", "energy_above_hull_meV_per_atom": 2, "magnetic_order": "none"}, "notes_on_the_results": {"notes": ["The bands have a gap of 1.71 eV, against a gap of 1.76 eV without spin–orbit coupling. r²SCAN puts empty f bands too low and filled ones too high, so these results would be unreliable if the narrow f bands of La lay near a band edge, which this calculation doesn't tell.", "Within 0.3 eV of their top, the valence bands have maxima at Γ (one valley), at the zone-boundary point k = (0.5, 0.5, 0.5) (2 valleys, 0.04 eV lower), at the zone-boundary point k = (0.5, 0.5, 0.5) (2 valleys, 0.08 eV lower), at a point near k = (0, 0.32, 0.12) (2 valleys, in one spin–orbit branch, 0.12 eV lower) and further off at other points. Here k is in the reciprocal axes of the conventional cell. Valleys with a barrier of under 15 meV between them count as one. Where the coupling parts the spins, a valley that is named for a point may lie beside it.", "The undoped values hang on the gap, and the coefficient above all on the assumption that electrons and holes have the same relaxation time. At 900 K they hold only for a perfect crystal, since a real one's defects can outnumber so few carriers. At 900 K the coefficient can be tens of μV/K off, since the sums count no state over 18 kT from the Fermi level. At 300 and 600 K the gap is too wide for the sums to give them.", "The highest power factor is sought among the dopings of 10¹⁷ to 10²¹ per cm³ that give the coefficient the carriers' own sign, and leave the Fermi level within 0.5 eV of the gap. At 900 K it is still rising at one of those limits."]}, "run_times": {"this_property": ["r²SCAN+SOC single point with band energies, 2 runs (18 atoms, 3×3×3 k-mesh): 49 s (bands at 27 k-points) and 2.5 min (bands at 136 k-points) on 16 vCPUs (AMD EPYC).", "r²SCAN+SOC single point with band energies (18 atoms, 3×3×3 k-mesh, bands at 121 k-points): 2.1 min on 16 vCPUs (AMD EPYC).", "BoltzTraP2, band interpolation and Boltzmann transport (18 atoms, 56 bands, 252 irreducible k-points): 11 s on 4 vCPUs (Intel Xeon).", "BoltzTraP2, band interpolation and search for valleys (18 atoms, 56 bands, 252 irreducible k-points): 3 s on 4 vCPUs (Intel Xeon).", "Together these used 88 vCPU-minutes."]}}